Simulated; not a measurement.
{"formula": "Hf3Pt4Bi2Sb2", "space_group": "I-42m", "property": "spin–orbit splittings at the band edges", "method": {"name": "r²SCAN with spin–orbit coupling", "program": "dft", "known_error": "In our tests on 11 semiconductors with no atom heavier than tellurium, r²SCAN's split-off energies were typically 5% under the measured ones (in Carrier and Wei, arXiv:cond-mat/0403409), while its gaps are usually too narrow, and its spin splittings have had only one test against measurement (Sakano et al., arXiv:1205.3005)."}, "notes": ["The bands, and so the gap, were made self-consistent with spin–orbit coupling, with no atom moved.", "Coordinates of k are in the reciprocal axes of the conventional cell.", "The remaining notes are on the crystal's structure and ground state.", "Without spin–orbit coupling, the gap in r²SCAN of a compound of Pb, Bi or Po can be far wider than the real one, as it is in PbTe and Bi₂Te₃."], "structure": {"cell": {"a": 6.406, "c": 12.699}, "sites": [["Hf", "2a", 0, 0, 0], ["Hf", "4d", 0, 0.5, 0.25], ["Pt", "8i", 0.2323, 0.2323, 0.1354], ["Bi", "4c", 0, 0.5, 0], ["Sb", "4e", 0, 0, 0.2668]], "relaxed_in": "r²SCAN", "starting_structure": "a calculated one from the Open Quantum Materials Database"}, "values": {"r²SCAN_gap_without_the_coupling_eV": 0.54, "r²SCAN_gap_with_the_coupling_eV": 0.54, "valence_top_at": "near k = (0.5, 0.49, 0.01)", "conduction_bottom_at": "near k = (0.01, 0, 0.99)", "valence_spin_splitting_meV": 6, "valence_spin_splitting_coefficient_α_eV_Å": 0.32, "conduction_spin_splitting_meV": 6, "conduction_spin_splitting_coefficient_α_eV_Å": 0.29}, "ground_state": {"method": "r²SCAN", "program": "dft", "energy_above_hull_meV_per_atom": 21, "magnetic_order": "none"}, "notes_on_the_results": {"notes": ["Without the coupling, neither edge is a threefold level that lies clear of the other bands, so no split-off energy is given.", "Spins at the valence edge: the band's two branches lie 6.5 meV apart. The edge lies 0.011 Å⁻¹ from the zone-boundary point k = (0.5, 0.5, 0), where time reversal makes them meet, and 1.6 meV higher than the band there. Near that point they part by 2αk, with a linear coefficient α of 0.32 eV Å across [0 0 1] and next to nothing along it. The spins circle round the point at right angles to k, in Rashba's pattern. Their component along any one axis makes up at most 53% of their squared length, with each direction of k weighted by its splitting squared. The points that are equivalent to it, or nearly, have other axes, and over them all the share is 50%. Rashba's pattern makes up 100% of the spins' squared length, with the same weights.", "Spins at the conduction edge: the band's two branches lie 5.8 meV apart. The edge lies 0.011 Å⁻¹ from the zone-boundary point k = (0, 0, 1), where time reversal makes them meet, and under 1 meV lower than the band there. Near that point they part by 2αk, with a linear coefficient α of 0.29 eV Å across [0 0 1] and next to nothing along it. The spins turn the opposite way to k as k goes round the point, in Dresselhaus's pattern. Their component along any one axis makes up at most 50% of their squared length, with each direction of k weighted by its splitting squared. Rashba's pattern makes up 0% of the spins' squared length, with the same weights."]}, "run_times": {"this_property": ["r²SCAN+SOC single point with band energies (11 atoms, 75 k-points, with a search for the band edges over many further k-points): 57 s on 16 vCPUs (AMD EPYC)."]}}